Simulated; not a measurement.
{"formula": "UFeGa5", "space_group": "P4/mmm", "property": "surface energy and work function", "of": {"face": "(1 0 0)", "terminations": ["3 Ga, with UFeGa2 at 2.13 Å beneath it as cut", "UFeGa2, with 3 Ga at 2.12 Å beneath it as cut"]}, "method": {"name": "r²SCAN on a slab", "program": "dft", "known_error": "In our r²SCAN tests on four faces of Fe and Ni, work functions were 0.25 to 1.0 eV too low, and Fe's mean surface energy matched measurement; other magnets' are untested."}, "notes": ["Its f electrons can settle in other orbitals than the crystal's, which isn't checked directly. In our tests that moved a metal's surface energy by about 0.1 J/m², and made an oxide's far too high.", "The surface stress is rough: in our test on one face of a metal, it went from 0.8 to 1.9 N/m with the mesh and the thickness.", "The moments are sizes, for each element's outermost atoms, however deep those lie. Each is within a sphere whose radius is about 0.4 of its atom's shortest bond, so a change in that bond at the face changes the value by that alone.", "The cut breaks 20.7 Ga–Ga (2.99 to 3.00 Å), 13.8 U–Ga (2.99 to 3.00 Å) and 6.9 Fe–Ga (2.49 Å) bonds per nm², for the two new faces together.", "The slab's two sides differ, so its energy and stress are their means, and any pair of numbers is in the order of the terminations.", "The slab is bare and stoichiometric. A learned potential (PET-OMat) chose its cut and starting positions, from which r²SCAN relaxed it, with its middle held. A reconstruction may have been missed, and no other thickness was tried.", "The values leave out spin–orbit coupling.", "The remaining notes are on the crystal's structure and ground state.", "A partly filled 5f shell has several states in r²SCAN, and a calculation can end in one that is up to 0.1 eV per atom above the lowest, with another gap and another ranking of the magnetic orders. In our tests, r²SCAN's volumes for metals with moments on uranium ran from 4% too small to 7% too large.", "DFT can miss strong correlation in the 5f bands of uranium, so the real states at the Fermi level may be quite different.", "r²SCAN can give a metal moments that are too large, or that the real one lacks, and can choose the wrong order."], "caution": "Some of these results are doubtful; see the notes after them.", "values": {"mean_surface_energy_J_per_m2": 1.57, "work_function_eV": [4.43, 3.94], "mean_tensile_surface_stress_averaged_over_directions_N_per_m": 2.1, "outer_atoms_move_out_from_slab_middle_A": [{"Ga": -0.01}, {"U": 0.09, "Fe": 0.15, "Ga": 0.28}], "moment_within_spheres_of_topmost_atoms_μB": [{"U": 2.25, "Fe": 2.3}, {"U": 1.23, "Fe": 0.72}], "their_moment_within_spheres_in_the_crystal_μB": [{"U": 2.22, "Fe": 2.26}, {"U": 2.22, "Fe": 2.26}]}, "structure": {"cell": {"a": 4.249, "c": 6.833}, "sites": [["U", "1a", 0, 0, 0], ["Fe", "1b", 0, 0, 0.5], ["Ga", "1c", 0.5, 0.5, 0], ["Ga", "4i", 0, 0.5, 0.3086]], "relaxed_in": "r²SCAN", "starting_structure": "a calculated one from the Materials Project", "slab": {"atoms": 42, "thickness_A": 12.7, "surface_cell": {"a": 6.83, "b": 8.5, "gamma": 90.0}}}, "ground_state": {"method": "r²SCAN", "program": "dft", "energy_above_hull_meV_per_atom": 0, "magnetic_order": "antiferromagnetic", "kind_of_order_is_decided_in_this_method": false}, "notes_on_the_results": {"notes": ["Relaxing forms new U–Fe bonds of 2.00 Å.", "It moves Fe atoms by up to 1.0 Å, so the values are of a face that has rearranged, and may no longer end as it was cut.", "The slab was started in the crystal's magnetic order, and no other was tried, but the spins of some Fe atoms near a face turned over. Some Fe atoms near a face lost over 1.5 μB. That may be real, but the run may also have settled in a higher state, which would make its values false.", "The remaining notes are on the crystal's structure and ground state.", "The ground state's moments on uranium are the spins alone, without the orbital moments that spin–orbit coupling brings. The real moments on uranium, and their order, may be quite different, and in many such metals they vanish.", "Its orders lie further apart than couplings of spins could put them, mostly by their fillings of the 5f orbitals, so the order is in doubt."]}, "run_times": {"this_property": ["The learned potential PET-OMat, first guess at the structure, which DFT may not use (14 atoms): 8 s on 4 vCPUs (AMD EPYC).", "The learned potential PET-OMat, screening and relaxations of candidate slabs, 3 runs (at most 96 atoms): from 59 s (1 face) to 3.9 min (13 faces) on 16 vCPUs, summing to 6.1 min.", "r²SCAN relaxation in a fixed cell, 3 runs (spin-polarised, cell with vacuum): from 2.1 min (28 atoms, 36 k-points, 12 steps) to 9.8 min (42 atoms, 24 k-points, 10 steps) on 16 vCPUs (AMD EPYC), summing to 18 min.", "r²SCAN single point, 6 runs (spin-polarised): from 24 s (14 atoms, 810 k-points) to 4.5 min (42 atoms, 54 k-points, cell with vacuum) on 16 vCPUs, summing to 12 min.", "Together these used 9.5 vCPU-hours.", "These runs were for 3 cuts of its faces together."]}}